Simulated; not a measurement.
{"formula": "NaO3", "space_group": "Imm2", "property": "a calculation that gave no result", "of": {"calculation": "magnetocrystalline anisotropy", "settings": {"functional": "r2SCAN", "self-consistent": false}}, "method": {"name": "magnetocrystalline anisotropy, for the crystal as relaxed in r²SCAN", "program": "dft"}, "notes": ["The remaining notes are on the crystal's structure and ground state.", "r²SCAN can choose the wrong magnetic order, or give one to a crystal that really has none."], "caution": "The crystal's structure or ground state is in some doubt; see the notes after the results.", "structure": {"cell": {"a": 3.433, "b": 5.307, "c": 5.684}, "sites": [["Na", "2a", 0, 0, 0], ["O", "2a", 0, 0, 0.4871], ["O", "4d", 0, 0.21, 0.6186]], "relaxed_in": "r²SCAN", "starting_structure": "a measured one from the Crystallography Open Database"}, "ground_state": {"method": "r²SCAN", "program": "dft", "energy_above_hull_meV_per_atom": 31, "magnetic_order": "antiferromagnetic"}, "notes_on_the_results": {"notes": ["The anisotropy is not settled, since second variation couldn't be solved, and self-consistent runs alone aren't made for an order of so low a symmetry. The finest k-mesh has 96 points, with a smearing of 0.05 eV.", "The remaining notes are on the crystal's structure and ground state.", "Where a spin is spread over several atoms, as here, the gap in r²SCAN was typically about half of HSE06's in our tests."]}, "run_times": {"this_calculation": ["r²SCAN single point with force-theorem magnetic anisotropy, stopped by an error (8 atoms, 96 k-points, spin-polarised): 12 s on 16 vCPUs (AMD EPYC).", "r²SCAN single point (8 atoms, 96 k-points, spin-polarised): 10 s on 4 vCPUs (AMD EPYC).", "pymatgen, Ewald sums of magnetic dipoles: 1 s on 4 vCPUs (AMD EPYC).", "Together these used 3.9 vCPU-minutes."]}}